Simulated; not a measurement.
{"formula": "Cu3Mg(OH)6Cl2", "space_group": "P-3m1", "property": "sound speeds, the Debye temperature, and rough estimates of the thermal conductivity", "method": {"name": "Christoffel's equation for sound, starting from the crystal as relaxed in BLYP", "program": "dft", "run_in": "BLYP", "by_quantity": ["Debye temperature, longitudinal speed of sound, transverse speed of sound: BLYP, from the elastic constants"], "in_general": "The elastic constants, from strained cells in the ground state's own method, give the speeds and the Debye temperature. Cahill's model gives the conductivity of a glass, and Slack's formula a rough one for the crystal, with no scattering calculated and the anharmonicity guessed from Poisson's ratio. In our test on 51 measured crystals, with r²SCAN's elastic constants, Slack's was typically off by a factor of 2.6, either way. The ground state's own program gives the stresses. Our own scripts fit the elastic constants to them, and apply the published formulas.", "caveats": ["BLYP has no long-range dispersion forces, so any speed that rests on contacts between neutral layers, chains or molecules is unsure."]}, "notes": ["BLYP has no long-range dispersion forces, so any speed that rests on contacts between neutral layers, chains or molecules is unsure."], "values": {"longitudinal_sound_speed_of_a_polycrystal_in_km/s": 4.66, "shear_sound_speed_of_a_polycrystal_in_km/s": 2.61, "Debye_mean_of_the_sound_speeds_in_km/s": 2.85, "highest_sound_speed_in_any_direction_in_km/s": 5.4, "lowest_sound_speed_in_any_direction_in_km/s": 2.13, "acoustic_impedance_of_a_polycrystal_in_MRayl": 14.1, "Debye_temperature_from_the_elastic_constants_in_K": 373, "least_lattice_thermal_conductivity_at_300_K_by_Cahill's_model_in_W/(m_K)": 0.96, "lattice_thermal_conductivity_at_300_K_by_Slack's_formula_in_W/(m_K)": 1.5}, "structure": {"cell": {"a": 6.413, "c": 5.973}, "sites": [["Cu", "3e", 0.5, 0, 0], ["Mg", "1a", 0, 0, 0], ["O", "6i", 0.1763, 0.8237, 0.1494], ["H", "6i", 0.2005, 0.7995, 0.3078], ["Cl", "2d", "1/3", "2/3", 0.6115]], "relaxed_in": "BLYP", "starting_structure": "a measured one from the Crystallography Open Database"}, "notes_on_the_results": {"notes": ["Sound, from the elastic constants by the DFT code's BLYP: in a polycrystal 4.66 km/s lengthwise and 2.61 in shear, from a bulk modulus of 38.0 GPa, a shear modulus of 20.7 GPa and a density of 3.03 g/cm³. Its acoustic impedance is 14.1 MRayl.", "The three waves' speeds in km/s are 5.40, 3.08 and 2.13 along a; 4.12, 2.13 and 2.13 along c. Over all directions they range from 2.13 to 5.40.", "Debye temperature: 373 K, from a mean speed of 2.85 km/s, which is over the single crystal's directions and weights the slowest waves most.", "Cahill's model gives 0.96 W/(m K) at 300 K for the conductivity that its lattice would have as a glass, which is roughly the least that it could have.", "Slack's formula gives 1.5 W/(m K) at 300 K, for 18 atoms in the primitive cell and a Grüneisen parameter of 1.60, which is only guessed from Poisson's ratio, 0.27. No scattering of phonons was calculated."]}, "run_times": {"this_calculation": ["BLYP relaxation in a fixed cell for the elastic constants, 9 runs (36 atoms, 144 k-points, spin-polarised): from 33 s (1 step) to 3.1 min (4 steps) on 16 vCPUs, summing to 15 min."]}}